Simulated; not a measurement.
{"formula": "ZnV2O6", "space_group": "C2/m", "property": "point defect", "of": {"defect": "N on O's site", "site": ["O", "4i", 0.3059, 0, 0.4325]}, "method": {"name": "r²SCAN supercell at one k-point, searched from several starting structures in PBEsol, corrected for its size, and set against HSE06's band edges, with the energies of the states that are stable or nearly so from a larger supercell of 144 atoms", "program": "VASP 6.6.1, with our DFT code for the band edges and the permittivity, and pydefect 0.10.1 for the correction", "known_error": "Twenty-four acceptors' levels were 0.26 eV from measured ones on average, and mostly too deep; formation energies were 0.5 eV off for Schottky and Frenkel pairs, nearly all in halides, and a like calculation of neutral oxygen vacancies was 0.8 eV off; those tests had no larger supercell, with which 21 acceptors' error fell from 0.22 to 0.16 eV."}, "notes": ["The remaining notes are on the crystal's structure and ground state.", "A measured crystal that otherwise matches it is reported with a distortion to a lower symmetry, which the calculated one lacks.", "In our tests on thirteen oxides of pentavalent V, the gap in r²SCAN was from 13% narrower than the measured one to 30% wider, and more often wider."], "caution": "Some of these results are doubtful; see the notes after them.", "values": {"host_band_gap_eV": 3.81, "stable_charges": [3, 2, 1, -1], "further_charges_may_be_stable": true, "transition_levels": [{"charges": "+3/+2", "above_valence_band_eV": 1.29, "below_conduction_band_eV": 2.52}, {"charges": "+2/+1", "above_valence_band_eV": 1.8, "below_conduction_band_eV": 2.01}, {"charges": "+1/-1", "above_valence_band_eV": 1.96, "below_conduction_band_eV": 1.86}], "formation_energy_with_fermi_level_at_valence_band_top_eV": {"+3": -0.93, "+2": 0.36, "+1": 2.16, "0": 4.74, "-1": 6.08}, "formation_energy_with_fermi_level_in_mid_gap_eV": 4.07, "growth_for_these_energies": {"favours_the_defect": "most", "chemical_potentials_from_elements_at_0_K_eV": {"N": -1.03, "O": -1.38}, "in_equilibrium_with": ["N₂ gas at 1000 K and 1 bar", "solid Zn₂V₂O₇ from the Materials Project", "solid V₆O₁₃ from the Materials Project"]}, "unpaired_electrons": {"+3": 0, "+2": 1, "+1": 0, "-1": 0}}, "structure": {"cell": {"a": 9.265, "b": 3.478, "c": 6.632, "beta": 110.34}, "sites": [["Zn", "2a", 0, 0, 0], ["V", "4i", 0.1958, 0, 0.6607], ["O", "4i", 0.0379, 0, 0.7276], ["O", "4i", 0.3059, 0, 0.4325], ["O", "4i", 0.3458, 0, 0.8888]], "relaxed_in": "r²SCAN", "starting_structure": "a calculated one from the Materials Project"}, "ground_state": {"method": "r²SCAN", "program": "our DFT code", "energy_above_hull_meV_per_atom": 4, "magnetic_order": "none"}, "repeats": [{"of": "the study of a defect", "report": ["With r²SCAN, our DFT code recomputed the charge states that are stable or nearly so, on VASP's structures, with its own PAW files and elemental energies. The conditions of growth, the permittivity and HSE06's shift of the band edges weren't recomputed. Our DFT code's orbitals weren't examined, so VASP's runs decide which states count, and which of them move with a band edge. The larger supercell wasn't repeated, so our DFT code's energies are the first one's, with the changes that VASP found in the larger. VASP's values are in brackets. Counting from the valence-band top, it has (+3/+2) at 1.40 eV (1.29 eV); (+2/+1) at 1.87 eV (1.80 eV); (+1/−1) at 2.00 eV (1.96 eV). The defect's formation energy in mid-gap is 4.08 eV (4.07 eV). Only the reported site was repeated, and not the comparison of the sites.", "The repeat doesn't remove any doubt that the notes give."], "run_times": {"this_calculation": ["Our DFT code, r²SCAN single point, 6 runs (72 atoms, 1 k-point): from 19 s (charged cell) to 39 s (spin-polarised) on 4 vCPUs (AMD EPYC), summing to 2.7 min.", "pydefect, finite-size charge corrections, 4 runs: 2 s each on 4 vCPUs (AMD EPYC), summing to 8 s.", "Our DFT code, r²SCAN single point with band energies (9 atoms, 240 k-points, bands at 26 k-points): 12 s on 4 vCPUs (AMD EPYC).", "Together these used 12 vCPU-minutes."]}}], "notes_on_the_results": {"notes": ["Charges from +3 to −1 were calculated, in a supercell of 72 atoms whose images lie 9.6 Å apart. There, at one mean-value k-point, away from Γ, VASP relaxed 85 defect structures with PBEsol, and then, with r²SCAN, the best at each charge that the defect held. A relaxation stops, often at its first step in the second functional, once it is predicted to gain under 4 meV more in the first or 8 meV in the second, and that gain is counted. One that runs out of steps may have up to 50 meV left. The size correction (after Kumagai and Oba) uses a static permittivity of 10 to 27 by axis. Each of three sites of O had its own search through the charges. The numbers here are for the site O2, on which the defect costs least in r²SCAN, to within 0.05 eV, at a charge of +1.", "Aligned by the mean electrostatic potential, HSE06's valence-band top lies 0.71 eV below r²SCAN's, and its conduction-band bottom 0.53 eV above r²SCAN's, whose gap is 2.58 eV with the supercell's settings. Unless it is said below, a deep level stays put while those edges move, so its depth changes by that edge's shift.", "With r²SCAN, VASP also relaxed the states that are stable or nearly so in a larger supercell, of 144 atoms whose images lie 12.6 Å apart, and corrected them likewise. That changed their energies by +0.14 eV at +3, +0.14 eV at +2, +0.04 eV at +1, +0.03 eV at 0 and +0.02 eV at −1. The results include those changes, while the structures and any other state's energy are the first cell's. Counting from the valence-band top, the first cell alone gave (+3/+2) at 1.30 eV; (+2/+1) at 1.89 eV; (+1/−1) at 1.97 eV.", "The level (+1/−1) takes more than one electron at once (negative U), and there the charge 0 lies 0.61 eV higher.", "At a charge of −1, it has 3 V at 1.81 to 2.03 Å, where O had 3 V at 1.84 to 2.10 Å. At a charge of +1, it has 1 O at 1.38 Å and 3 V at 1.97 to 2.09 Å, where O had 3 V at 1.84 to 2.10 Å, and lies 0.3 Å off the site, and one O atom has moved 1.2 Å towards the defect's site. At a charge of +2, with one unpaired electron and 71% of the atoms' spin on one N and one O, it has 1 O at 1.30 Å and 2 V at 1.91 to 1.99 Å, where O had 3 V at 1.84 to 2.10 Å (of which 1 V is now 2.77 Å away), and lies 0.7 Å off the site, and one O atom has moved 0.9 Å towards the defect's site. At a charge of +3, it has 1 O at 1.21 Å and 1 V at 1.98 Å, where O had 3 V at 1.84 to 2.10 Å (of which 2 V are now 2.11 to 2.97 Å away), and lies 0.9 Å off the site, and one O atom has moved 0.9 Å towards the defect's site.", "These energies put the crystal 4 meV per atom above its competing phases of other formulas, which is within the functional's error, so it is taken as level with them, which narrows the chemical potentials' range or fixes them.", "The levels on the other sites are only for information, and are from r²SCAN's energies in the first supercell, counted from HSE06's valence-band top. On O3 it costs 0.08 eV more in mid-gap, and has (+3/−1) at 1.89 eV. On O1 it costs 0.24 eV more in mid-gap, and has (+3/+2) at 1.57 eV; (+2/−1) at 1.89 eV.", "N₂ and O₂ are taken as no richer than at 1000 K and 1 bar, and all else is at 0 K. With the Fermi level less than 0.31 eV above the valence-band top its energy is below zero, so it would form until it had pushed the Fermi level back.", "No charge more positive than +3 was calculated, though it may reach one, so a level may be missing, and the formation energy too high. Only the nearest neighbours are listed, so longer bonds may be left out. An element's sites are numbered in the order in which the structure lists them. In such a compound of V, HSE06's gap may be too wide as well as too narrow, and the levels' depths err with it. The edges' error also passes into the formation energies of charged states, and of those with a shallow or localised carrier."]}, "run_times": {"this_property": ["Our DFT code, r²SCAN single point (9 atoms, 108 k-points): 6 s on 4 vCPUs (AMD EPYC).", "Our DFT code, HSE06 single point with band energies (9 atoms, 108 k-points, bands at 6 k-points): 59 s on 16 vCPUs (AMD EPYC).", "Our DFT code, r²SCAN single point with band energies (9 atoms, 240 k-points, bands at 4 k-points): 9 s on 4 vCPUs (AMD EPYC).", "Our DFT code, r²SCAN DFPT Γ-point phonons, permittivity and Born charges with their ground state (9 atoms, 144 k-points, further k-points of its own for the field's response): 16 s on 16 vCPUs (AMD EPYC).", "pydefect, finite-size charge corrections, 90 runs: 1 to 3 s each on 4 vCPUs, summing to 3.3 min.", "Its runs, timed or not, include those on the perfect crystal, and any on an element, but not those behind its hull of competing phases."]}}